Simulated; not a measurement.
{"formula": "Ga2SnO4", "space_group": "Ama2", "property": "shifts of the vibrations at Γ with pressure", "method": {"name": "harmonic modes at Γ, from force constants by perturbation theory in r²SCAN, in cells with 2% less and more volume, with the shape and atoms relaxed", "program": "The DFT code, with our own scripts for the modes and their slopes", "known_error": "In our tests on 14 insulators without moments, half of 62 measured slopes, all under 10 cm⁻¹ per GPa, were met within 0.4, and nine in ten within 1.1."}, "notes": ["A Grüneisen parameter is −d ln ν/d ln V, and a slope is that times the frequency over the bulk modulus, both at zero pressure and 0 K.", "Under 50 cm⁻¹ neither a Grüneisen parameter nor a slope counts as a value, since a small error in the forces can change them much.", "In our tests, two codes' Grüneisen parameters differed by up to 0.15 for lines above 170 cm⁻¹, and mostly by up to 0.4 for those from 90 to 150, and none under 90 was compared. For a line near 90 cm⁻¹ that pressure softens fast, they were −5.9 and −4.4.", "Polar modes are taken at their transverse frequencies.", "The values leave out spin–orbit coupling.", "The remaining notes are on the crystal's structure and ground state.", "The gap in r²SCAN is typically 20 to 30% too narrow, by our tests."], "values": {"highest_mode_slope_cm-1_per_GPa": 2.3, "highest_mode_gruneisen_parameter": 0.17, "least_gruneisen_parameter_of_modes_from_50_cm-1": -2.3, "modes": [{"frequency_cm-1": 47, "symmetry": "B1", "allowed_in": "Raman and infrared", "gruneisen_parameter": null, "slope_cm-1_per_GPa": null, "kinetic_energy_and_motion": "Ga 55%, O 24%, Sn 21%"}, {"frequency_cm-1": 55, "symmetry": "B2", "allowed_in": "Raman and infrared", "gruneisen_parameter": -0.4, "slope_cm-1_per_GPa": -0.3, "kinetic_energy_and_motion": "Sn 52%, O 36%"}, {"frequency_cm-1": 93, "symmetry": "B1", "allowed_in": "Raman and infrared", "gruneisen_parameter": -2.3, "slope_cm-1_per_GPa": -3.6, "kinetic_energy_and_motion": "O 55%, Sn 30%"}, {"frequency_cm-1": 104, "symmetry": "A1", "allowed_in": "Raman and infrared", "gruneisen_parameter": 1.2, "slope_cm-1_per_GPa": 2.2, "kinetic_energy_and_motion": "Sn 85%"}, {"frequency_cm-1": 111, "symmetry": "A2", "allowed_in": "Raman", "gruneisen_parameter": 0.1, "slope_cm-1_per_GPa": 0.2, "kinetic_energy_and_motion": "Ga 67%, O 26%"}, {"frequency_cm-1": 113, "symmetry": "B2", "allowed_in": "Raman and infrared", "gruneisen_parameter": -0.3, "slope_cm-1_per_GPa": -0.6, "kinetic_energy_and_motion": "Sn 41%, O 31%, Ga 28%"}, {"frequency_cm-1": 123, "symmetry": "A2", "allowed_in": "Raman", "gruneisen_parameter": 1.0, "slope_cm-1_per_GPa": 2.1, "kinetic_energy_and_motion": "Sn 76%"}, {"frequency_cm-1": 161, "symmetry": "A2", "allowed_in": "Raman", "gruneisen_parameter": -0.3, "slope_cm-1_per_GPa": -0.9, "kinetic_energy_and_motion": "Ga 71%, O 24%"}, {"frequency_cm-1": 162, "symmetry": "B2", "allowed_in": "Raman and infrared", "gruneisen_parameter": 0.7, "slope_cm-1_per_GPa": 1.9, "kinetic_energy_and_motion": "O 39%, Sn 38%, Ga 23%"}, {"frequency_cm-1": 165, "symmetry": "A1", "allowed_in": "Raman and infrared", "gruneisen_parameter": 0.3, "slope_cm-1_per_GPa": 0.8, "kinetic_energy_and_motion": "Sn 59%, Ga 26%, O 15%"}, {"frequency_cm-1": 189, "symmetry": "A2", "allowed_in": "Raman", "gruneisen_parameter": -0.23, "slope_cm-1_per_GPa": -0.7, "kinetic_energy_and_motion": "O 76%"}, {"frequency_cm-1": 192, "symmetry": "A1", "allowed_in": "Raman and infrared", "gruneisen_parameter": 0.17, "slope_cm-1_per_GPa": 0.5, "kinetic_energy_and_motion": "Ga 54%, O 43%"}, {"frequency_cm-1": 209, "symmetry": "B1", "allowed_in": "Raman and infrared", "gruneisen_parameter": 0.25, "slope_cm-1_per_GPa": 0.9, "kinetic_energy_and_motion": "O 51%, Ga 39%"}, {"frequency_cm-1": 231, "symmetry": "B2", "allowed_in": "Raman and infrared", "gruneisen_parameter": 0.39, "slope_cm-1_per_GPa": 1.5, "kinetic_energy_and_motion": "Ga 46%, O 40%"}, {"frequency_cm-1": 241, "symmetry": "A2", "allowed_in": "Raman", "gruneisen_parameter": 0.14, "slope_cm-1_per_GPa": 0.6, "kinetic_energy_and_motion": "Ga 68%, O 31%"}, {"frequency_cm-1": 243, "symmetry": "B1", "allowed_in": "Raman and infrared", "gruneisen_parameter": -0.19, "slope_cm-1_per_GPa": -0.8, "kinetic_energy_and_motion": "O 72%, Ga 27%"}, {"frequency_cm-1": 249, "symmetry": "A1", "allowed_in": "Raman and infrared", "gruneisen_parameter": 0.05, "slope_cm-1_per_GPa": 0.2, "kinetic_energy_and_motion": "O 93%"}, {"frequency_cm-1": 257, "symmetry": "A1", "allowed_in": "Raman and infrared", "gruneisen_parameter": 0.22, "slope_cm-1_per_GPa": 0.9, "kinetic_energy_and_motion": "Ga 75%, O 21%"}, {"frequency_cm-1": 274, "symmetry": "B2", "allowed_in": "Raman and infrared", "gruneisen_parameter": 0.15, "slope_cm-1_per_GPa": 0.7, "kinetic_energy_and_motion": "Ga 65%, O 27%"}, {"frequency_cm-1": 279, "symmetry": "B1", "allowed_in": "Raman and infrared", "gruneisen_parameter": 0.23, "slope_cm-1_per_GPa": 1.1, "kinetic_energy_and_motion": "Ga 84%"}, {"frequency_cm-1": 311, "symmetry": "B2", "allowed_in": "Raman and infrared", "gruneisen_parameter": 0.28, "slope_cm-1_per_GPa": 1.4, "kinetic_energy_and_motion": "O 88%"}, {"frequency_cm-1": 353, "symmetry": "A1", "allowed_in": "Raman and infrared", "gruneisen_parameter": 0.6, "slope_cm-1_per_GPa": 3.6, "kinetic_energy_and_motion": "O 74%, Ga 21%"}, {"frequency_cm-1": 372, "symmetry": "B2", "allowed_in": "Raman and infrared", "gruneisen_parameter": 0.44, "slope_cm-1_per_GPa": 2.8, "kinetic_energy_and_motion": "O 61%, Ga 32%"}, {"frequency_cm-1": 394, "symmetry": "A2", "allowed_in": "Raman", "gruneisen_parameter": 0.97, "slope_cm-1_per_GPa": 6.4, "kinetic_energy_and_motion": "O 65%, Ga 35%"}, {"frequency_cm-1": 399, "symmetry": "A1", "allowed_in": "Raman and infrared", "gruneisen_parameter": 0.87, "slope_cm-1_per_GPa": 5.8, "kinetic_energy_and_motion": "O 59%, Ga 40%"}, {"frequency_cm-1": 484, "symmetry": "A1", "allowed_in": "Raman and infrared", "gruneisen_parameter": 0.53, "slope_cm-1_per_GPa": 4.3, "kinetic_energy_and_motion": "O 82%, Ga 16%"}, {"frequency_cm-1": 487, "symmetry": "B2", "allowed_in": "Raman and infrared", "gruneisen_parameter": 0.45, "slope_cm-1_per_GPa": 3.7, "kinetic_energy_and_motion": "O 87%"}, {"frequency_cm-1": 513, "symmetry": "A2", "allowed_in": "Raman", "gruneisen_parameter": 1.12, "slope_cm-1_per_GPa": 9.6, "kinetic_energy_and_motion": "O 85%; stretches Ga–O"}, {"frequency_cm-1": 520, "symmetry": "B1", "allowed_in": "Raman and infrared", "gruneisen_parameter": 1.05, "slope_cm-1_per_GPa": 9.2, "kinetic_energy_and_motion": "O 82%, Ga 18%; stretches Ga–O"}, {"frequency_cm-1": 538, "symmetry": "A1", "allowed_in": "Raman and infrared", "gruneisen_parameter": 0.78, "slope_cm-1_per_GPa": 7.0, "kinetic_energy_and_motion": "O 94%"}, {"frequency_cm-1": 581, "symmetry": "B2", "allowed_in": "Raman and infrared", "gruneisen_parameter": 0.72, "slope_cm-1_per_GPa": 7.0, "kinetic_energy_and_motion": "O 84%, Ga 16%; stretches Ga–O"}, {"frequency_cm-1": 645, "symmetry": "B1", "allowed_in": "Raman and infrared", "gruneisen_parameter": 0.76, "slope_cm-1_per_GPa": 8.2, "kinetic_energy_and_motion": "O 92%; stretches Ga–O"}, {"frequency_cm-1": 651, "symmetry": "A2", "allowed_in": "Raman", "gruneisen_parameter": 0.65, "slope_cm-1_per_GPa": 7.1, "kinetic_energy_and_motion": "O 89%; stretches Ga–O"}, {"frequency_cm-1": 667, "symmetry": "A1", "allowed_in": "Raman and infrared", "gruneisen_parameter": 0.57, "slope_cm-1_per_GPa": 6.3, "kinetic_energy_and_motion": "O 90%; stretches Ga–O"}, {"frequency_cm-1": 678, "symmetry": "B1", "allowed_in": "Raman and infrared", "gruneisen_parameter": 0.49, "slope_cm-1_per_GPa": 5.6, "kinetic_energy_and_motion": "O 94%; stretches Ga–O"}, {"frequency_cm-1": 687, "symmetry": "B2", "allowed_in": "Raman and infrared", "gruneisen_parameter": 0.49, "slope_cm-1_per_GPa": 5.7, "kinetic_energy_and_motion": "O 93%; stretches Ga–O"}, {"frequency_cm-1": 721, "symmetry": "A2", "allowed_in": "Raman", "gruneisen_parameter": 0.76, "slope_cm-1_per_GPa": 9.2, "kinetic_energy_and_motion": "O 93%; stretches Ga–O"}, {"frequency_cm-1": 793, "symmetry": "B2", "allowed_in": "Raman and infrared", "gruneisen_parameter": 0.01, "slope_cm-1_per_GPa": 0.1, "kinetic_energy_and_motion": "O 94%; stretches Ga–O"}, {"frequency_cm-1": 798, "symmetry": "B1", "allowed_in": "Raman and infrared", "gruneisen_parameter": 0.17, "slope_cm-1_per_GPa": 2.3, "kinetic_energy_and_motion": "O 95%; stretches Ga–O"}], "bulk_modulus_GPa": 60, "percent_change_of_axes_for_1_percent_of_volume": {"a": 0.31, "b": 0.46, "c": 0.23}}, "structure": {"cell": {"a": 8.456, "b": 9.568, "c": 5.162}, "sites": [["Ga", "8c", 0.0514, 0.1704, 0], ["Sn", "4b", 0.25, 0.0469, 0.4752], ["O", "4a", 0, 0, 0.1324], ["O", "4b", 0.25, 0.1855, 0.158], ["O", "8c", 0.07, 0.1895, 0.647]], "relaxed_in": "r²SCAN", "starting_structure": "a calculated one, made by putting other elements into a structure from the Materials Project or the Crystallography Open Database and relaxing it with the learned potential PET-OMat"}, "ground_state": {"method": "r²SCAN", "program": "dft", "energy_above_hull_meV_per_atom": 69, "magnetic_order": "none"}, "notes_on_the_results": {"notes": ["A separate calculation of its harmonic spectrum, by frozen waves, found no imaginary mode at its own wavevectors."]}, "run_times": {"this_property": ["r²SCAN relaxation in a fixed cell, 6 runs (14 atoms, 180 k-points): from 13 s (4 steps) to 38 s (5 steps) on 16 vCPUs, summing to 2.1 min.", "r²SCAN DFPT Γ-point phonons with their ground state, 3 runs (14 atoms, 48 k-points): 18 to 26 s each on 16 vCPUs, summing to 64 s.", "Together these used 51 vCPU-minutes."]}}